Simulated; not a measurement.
{"step": "SiCl4* → SiCl3* + Cl*", "covered_by": "CH3*, 6 in the cell, or 4.8 a nm²", "face": "tetragonal WSi₂(112)", "about": "Part of a network of reactions for the thermal atomic layer deposition of WSi2 on itself. The slab was cut from the crystal at rev-vdW-DF2's lattice (a = 3.226, c = 7.858 Å), and is 8.4 Å thick, with its lowest 57% of atoms held and Si outermost. In rev-vdW-DF2 it had the lowest surface energy of 19 endings of 9 low-index faces that aren't polar, each in its smallest cell, at chemical potentials midway between those of the film's equilibria with its two neighbouring solids. In rev-vdW-DF2's tests of this slab with Cl, CO and an adatom, a finer k-mesh than the energies' moved an energy of adsorption by up to 0.005 eV (0.3%), a wider cell (where the site was the same) by 0.04 eV (2.4%), and more held layers by 0.09 eV (5.5%), where the percentages are of those energies' mean size. Its outer atoms shift off their symmetric places, in patterns that lie within 0.02 eV a cell of one another. The film is taken to be this form of the crystal, though it may grow in another, or be amorphous.", "method": "Plane-wave PAW DFT in our DFT code. rev-vdW-DF2 made the structures and vibrations, from starts that learned potentials proposed, and r²SCAN+rVV10, optB88-vdW and RPBE are single points on those structures. optB88-vdW is close kin to rev-vdW-DF2, so their agreement shows little. RPBE has no dispersion, so it binds large fragments too weakly, to the slab and to each other. A star marks what is adsorbed. Energies are electronic, with no zero-point energy unless they say so. PET-MAD ran with D3 dispersion. The slab is W24Si60, with its lowest 48 atoms held, in a cell of 1.24 nm² by 27.5 Å, with a dipole correction. Its k-mesh is 2×2 shifted for structures and 3×3 for energies, which are extrapolated from a Gaussian smearing of 0.2 eV. Each energy had a search for lower electronic states. rev-vdW-DF2's also tested for a magnet, and the other methods have spin only where it found one. In a bond or a structure the slab's atoms are marked (s) and the layer's (l), and z is from the slab's highest atom under the layer alone. Atoms count as bonded within 1.22 times the sum of their covalent radii plus 0.1 Å, and hollows of different stacking aren't told apart. Wavenumbers are with the slab held still, so by the reduced mass the stretch of a bond to one of its atoms is too low, by up to about half where that atom is much the lighter. The layer is held still too, so the stretch of a heavy atom's bond to one of its light atoms can be several times too low. The layer's copies are spectators, and whatever the equation names is added to them. Every structure has that same count, which stay whole on the slab but are arranged anew, and its energy is taken against the layer alone, as its own search arranged it, which needn't be the lowest way. What is added can squeeze the spectators into the rest of a small cell, which can cost more than on a wide face at this coverage. Only a metal atom that is added, bare or in a complex, may bond to spectators, and not if one of its ligands is their like. Any other bond to one counts as another species, and so as another step. Whether such a layer would form, or last at a process's temperature, isn't tested here. Each reactant and product is at its lowest found, in a cell of its own with the whole layer. But SiCl4* was sought by landing the free molecule, so a lower form may lie behind a barrier. A path may pass through such a form, and the values still count from the given one.", "the_layer_alone_in_rev-vdW-DF2": {"copies_by_their_bonds": {"C to 1 Si": 6}}, "search": "The learned potential PET-MAD began 18 scans and 40 guesses with the bonds half made, tried tops in 64 further arrangements of the spectators, and refined the lowest. DFT tried 4 of its lowest paths, and a lower one may exist. Moves between sites, of the spectators too, are taken to be faster than the step.", "known_errors": ["Against 15 barriers of small molecules on Ru, Rh, Ir and NiAl, derived from measurements (three are those of functionals that match molecular beams, one of them RPBE), the mean absolute error was 0.41 eV (46% of the mean size) in rev-vdW-DF2, 0.50 (55%) in r²SCAN+rVV10, 0.35 (39%) in optB88-vdW and 0.16 (18%) in RPBE. On average rev-vdW-DF2 put the 7 from the gas 0.56 eV (77%) too low, the 5 splittings on the surface 0.29 eV (31%) too low and the 3 recombinations 0.28 eV (22%) too high. In rev-vdW-DF2, 29 differences between them of over 0.2 eV (0.87 on average) were 58% off, and 86% had the right sign. So rev-vdW-DF2 missed our pass mark (0.2 eV and 25%, with differences under 50% off and 85% right in sign). RPBE met it. Trends between faces are barely tested. No measured case had a halogen, a precursor or a large ligand, or was on Mo or a silicide.", "That check is of clean faces. Among spectators only two values were checked, water's binding among O on Ru and CO's barrier to burning among O on Rh (with 0.44 of a layer, against the measured 0.5), and the mean absolute error was 0.18 eV (20% of the mean size) in rev-vdW-DF2, 0.33 (37%) in r²SCAN+rVV10, 0.18 (21%) in optB88-vdW and 0.27 (30%) in RPBE. These are too few for a pass.", "A lower arrangement may exist. A fragment that is no step's reactant has seldom had such a start.", "Of 161 random states and tops on covered faces, a search twice as long from another seed found one lower by over 0.1 eV for 29 (18%), by 1.12 eV at most, and only a higher one for 25. It found one for 1 of the 2 that had none.", "In 14 random cases with no spin in the narrower cells, VASP's r²SCAN+rVV10 gave the saddles' heights over their two ends within 0.008 eV of this program's on average (1.0% of their mean size), and 0.04 eV at worst."], "outcome": "On the lowest proposed path DFT couldn't converge this step's saddle, so the barrier is only an estimate, which may be too high or too low. The top is no stationary point: DFT relaxed it with its reacting coordinates held where PET-MAD's path was highest, and with springs on any other bond within the adsorbate that was about to part. ", "top_above_the_reactants_eV": {"clean": {"rev-vdW-DF2": 0.43, "r²SCAN+rVV10": 0.55, "optB88-vdW": 0.43, "RPBE": 0.76}}, "top_above_the_free_molecule_eV": {"clean": {"rev-vdW-DF2": 0.02, "r²SCAN+rVV10": 0.12, "optB88-vdW": -0.08, "RPBE": 0.99}}, "in_rev-vdW-DF2": {"apart": {"SiCl4*": "it lies clear of the slab", "Cl*": "Cl to 1 Si"}, "at_the_top": {"bonds_to_the_slab_Å": {"Cl3–Si(s)": [2.31]}, "own_bonds_Å": {"Cl1–Si2": 2.12, "Si2–Cl4": 2.09, "Si2–Cl5": 2.09}, "bader_charge_e": -0.78, "bader_charges_e": {"Cl1": -0.72, "Si2": 2.02, "Cl3": -0.67, "Cl4": -0.71, "Cl5": -0.71}, "work_function_eV": {"the_layer_alone": 4.12, "with_it": 5.11}, "moment_of_the_cell_μB": 0.86, "wavenumbers_cm-1": "5i 11 26 36 65 68 92 128 152 158 162 211 379 489 509", "to_the_nearest_spectators_Å": ["Cl1–H(l) 2.59", "Si2–H(l) 2.79", "Cl3–H(l) 2.91"]}}, "notes": ["On the clean face, the saddle's mode hardly changes the reacting Cl–Si distance, so it's mainly another motion, such as a turn, a slide or an approach to the slab.", "The two faces' tops are bound in unlike ways, so their difference includes a change of path.", "In RPBE the reactant lies above the free molecule at this structure, so barriers and rates from that state mean little there."], "notes_on_the_results": {"doubts": ["Another path has a saddle in rev-vdW-DF2, at +0.96 eV from this top."]}, "run_times": ["a search for a fragment's layers with the learned potential PET-MAD (156 atoms): 7,983 s on 16 vCPUs (AMD EPYC).", "anneals by molecular dynamics, and relaxations with a learned potential, and not DFT (108 atoms): 103 s on one shared H100.", "relaxations with a learned potential, and not DFT (108 atoms): 1 s on one shared H100.", "rev-vdW-DF2 relaxation of a slab in our DFT code, 2 runs (108 atoms): 119 to 174 s each on 16 vCPUs (AMD EPYC, Intel Xeon).", "rev-vdW-DF2 single point on a slab in our DFT code, with a search for lower electronic states, 4 runs (108 to 113 atoms): 53 to 450 s each on 16 vCPUs (AMD EPYC, Intel Xeon).", "a search for a fragment's poses with the learned potential PET-MAD (89 atoms): 364 s on 16 vCPUs (AMD EPYC).", "a search for a step's saddles with the learned potential PET-MAD, 2 runs (89 to 113 atoms): 1,488 to 3,569 s each on 16 vCPUs (AMD EPYC, Intel Xeon).", "a search for a fragment's poses among spectators with the learned potential PET-MAD (113 atoms): 316 s on 16 vCPUs (Intel Xeon).", "rev-vdW-DF2 search for a saddle and its ends in our DFT code, with the learned potential PET-MAD choosing the steps, 2 runs (113 atoms): 5,674 to 8,283 s each on 16 vCPUs (Intel Xeon).", "r²SCAN+rVV10 single point on a slab in our DFT code, with a search for lower electronic states (108 atoms): 257 s on 16 vCPUs (Intel Xeon).", "optB88-vdW single point on a slab in our DFT code, with a search for lower electronic states (108 atoms): 39 s on 16 vCPUs (AMD EPYC).", "RPBE single point on a slab in our DFT code, with a search for lower electronic states (108 atoms): 44 s on 16 vCPUs (Intel Xeon).", "r²SCAN+rVV10 single point on a slab in our DFT code, with a search for lower electronic states, 2 runs (113 atoms): 226 to 334 s each on 32 vCPUs (AMD EPYC, Intel Xeon).", "optB88-vdW single point on a slab in our DFT code, with a search for lower electronic states, 2 runs (113 atoms): 265 to 496 s each on 32 vCPUs (Intel Xeon).", "RPBE single point on a slab in our DFT code, with a search for lower electronic states, 2 runs (113 atoms): 163 to 270 s each on 32 vCPUs (AMD EPYC, Intel Xeon).", "rev-vdW-DF2 force constants of an adsorbate by finite differences in our DFT code, 2 runs (113 atoms): 381 to 921 s each on 16 vCPUs (AMD EPYC, Intel Xeon).", "rev-vdW-DF2 single point on a slab in our DFT code, with a search for lower electronic states (113 atoms): 603 s on 32 vCPUs (Intel Xeon)."]}